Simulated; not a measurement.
{"formula": "ScTi5", "space_group": "C2/c", "property": "a calculation that gave no result", "of": {"calculation": "magnetocrystalline anisotropy", "settings": {"functional": "r2SCAN", "self-consistent": false}}, "method": {"name": "magnetocrystalline anisotropy, for the crystal as relaxed in r²SCAN", "program": "dft"}, "caution": "The crystal's structure or ground state is in some doubt; see the notes after the results.", "structure": {"cell": {"a": 7.43, "b": 8.054, "c": 7.399, "beta": 102.04}, "sites": [["Sc", "4e", 0, 0.0836, 0.25], ["Ti", "4e", 0, 0.4229, 0.25], ["Ti", "8f", 0.1244, 0.2533, 0.6275], ["Ti", "8f", 0.24, 0.4141, 0.9978]], "relaxed_in": "r²SCAN", "starting_structure": "a calculated one from the Open Quantum Materials Database"}, "ground_state": {"method": "r²SCAN", "program": "dft", "energy_above_hull_meV_per_atom": 67, "magnetic_order": "antiferromagnetic", "kind_of_order_is_decided_in_this_method": false}, "notes_on_the_results": {"notes": ["The anisotropy is not settled, since the spins' response to spin–orbit coupling could not be solved.", "The remaining notes are on the crystal's structure and ground state.", "Another structure of this formula, one built by analogy with a form of ScHf₅, in space group P-62m, lies 19 meV per atom below the crystal.", "The magnetic order is undecided, since the lowest states are too close to rank with confidence. DFT often gives a metal weak moments that the real one lacks, so this one's may not be real."]}, "run_times": {"this_calculation": ["r²SCAN single point with force-theorem magnetic anisotropy, stopped by an error (12 atoms, 196 k-points, spin-polarised): 3.4 min on 16 vCPUs (Intel Xeon)."]}}